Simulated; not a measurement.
{"formula": "BaO", "space_group": "P6_3/mmc", "property": "effective masses", "method": {"name": "r²SCAN without spin–orbit coupling or phonons, as the bare bands' conductivity masses, averaged over each edge's carriers at 300 K", "program": "The DFT code and BoltzTraP2 26.3.1", "known_error": "We have no test on bands as narrow as its holes', whose masses depend strongly on the functional, and whose real carriers often hop as small polarons, while in our tests the electrons' masses of 12 semiconductors were 8% off HSE06's."}, "notes": ["A carrier's mass is the harmonic mean over directions.", "The distance to the next band is the least at one k-point, among the states within 0.1 eV of the edge.", "Coordinates of k are in the reciprocal axes of the conventional cell.", "The remaining notes are on the crystal's structure and ground state.", "The gap in r²SCAN is typically 20 to 30% too narrow, by our tests."], "values": {"electron_mass_mₑ": 0.64, "electron_masses_by_direction_mₑ": {"in the ab plane": 0.63, "along c": 0.67}, "electron_density_of_states_mass_mₑ": 1.4, "effective_density_of_conduction_states_at_300_K_per_cm3": 4.2e+19, "conduction_bottom_at": "M", "distance_to_the_next_conduction_band_eV": 0.0, "hole_mass_mₑ": 4.3, "hole_masses_by_direction_mₑ": {"in the ab plane": 3.9, "along c": 5.3}, "hole_density_of_states_mass_mₑ": 9.1, "effective_density_of_valence_states_at_300_K_per_cm3": 6.9e+20, "valence_top_at": "near k = (0.38, 0.25, 0)", "distance_to_the_next_valence_band_eV": 0.0}, "measured": ["Measured on BaO (phase not stated): electron mass 0.86 m_e (500 to 700 K, polaron, Hall mobility).", "Measured on BaO (phase not stated): electron mass 0.59 m_e (600 K, Hall mobility)."], "structure": {"cell": {"a": 3.865, "c": 52.048}, "sites": [["Ba", "2a", 0, 0, 0], ["Ba", "2c", "1/3", "2/3", 0.25], ["Ba", "4e", 0, 0, 0.1252], ["Ba", "4f", "1/3", "2/3", 0.0626], ["Ba", "4f", "1/3", "2/3", 0.6874], ["O", "4e", 0, 0, 0.2184], ["O", "4f", "1/3", "2/3", 0.1563], ["O", "4f", "1/3", "2/3", 0.531], ["O", "4f", "1/3", "2/3", 0.5942]], "relaxed_in": "r²SCAN", "starting_structure": "a calculated one from the Materials Project"}, "ground_state": {"method": "r²SCAN", "program": "dft", "energy_above_hull_meV_per_atom": 10, "magnetic_order": "none"}, "notes_on_the_results": {"notes": ["The remaining notes are on the crystal's structure and ground state.", "The crystal's relaxation began in space group Cmcm with 32 atoms in the primitive cell, and ended within 0.03 Å of the higher symmetry of space group P6_3/mmc.", "The crystal lies 10 meV per atom above another structure of this formula, a measured one (COD 9008599) in space group Fm-3m."]}, "run_times": {"this_property": ["r²SCAN single point with band energies, 6 runs (32 atoms, 36 k-points): from 21 s (bands at 34 k-points) to 2.0 min (bands at 320 k-points) on 16 vCPUs (AMD EPYC), summing to 8.0 min.", "BoltzTraP2, band interpolation and Boltzmann transport (32 atoms, 24 bands, 636 irreducible k-points): 38 s on 4 vCPUs (Intel Xeon).", "Together these used 2.2 vCPU-hours."]}}